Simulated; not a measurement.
{"formula": "LaIn2Pb", "space_group": "P4/mmm", "property": "relaxed structure and formation energy", "method": {"name": "r²SCAN", "program": "our DFT code", "known_error": "On alloys and other crystals with few anions or none in our tests, it missed measured formation enthalpies by 0.05 eV per atom and volumes by 1.5% on average. Its competing phases and elements may have used any of our builds. Put on one zero, their energies agreed within 0.13 meV per atom in nine of ten, but about one magnetic run in fifty ended in another state."}, "notes": ["A learned potential took the relaxation's first steps, and DFT finished it. No distortion of lower symmetry was looked for, except any that an order of spins or orbitals brings, so the crystal may be unstable against one.", "The values with spin–orbit coupling rest on a further run, with no atom moved. All the others leave it out. In our tests on six compounds, our DFT code and VASP differed by 0.01 eV per atom on average in the coupling's effect on the formation energy.", "The hull is built from a list of measured and predicted phases of these elements, in the same method. Most of those were relaxed by a learned potential and then loosely by DFT, which in a few left the potential's cell as it was.", "Without spin–orbit coupling, which lowers free atoms of Tl, Pb, Bi and Po, the cohesive energy is too high.", "The states at the Fermi level are averaged over about 0.1 eV.", "The formation energy is relative to double hcp La, tetragonal In and fcc Pb.", "Our list of phases has no other structure of this formula, so none was compared."], "values": {"formation_energy_eV_per_atom": -0.581, "energy_above_hull_meV_per_atom": 4, "cohesive_energy_eV_per_atom": 3.47, "band_gap_eV": 0.0, "states_at_fermi_level_per_eV_per_atom": 0.52, "unenhanced_sommerfeld_coefficient_mJ_per_K2_per_mol_of_atoms": 1.23, "density_g_per_cm3": 8.5, "volume_Å3_per_atom": 28.13, "magnetic_order": "none", "formation_energy_with_spin_orbit_eV_per_atom": -0.592, "band_gap_with_spin_orbit_eV": 0.0, "states_at_fermi_level_with_spin_orbit_per_eV_per_atom": 0.53, "dimensions_of_bonding": 3, "is_polar": false, "nearest_neighbours_Å": {"In–In": 3.37, "La–Pb": 3.37}, "neighbours": {"La": "4 Pb at 3.37 Å and 8 In at 3.44 Å [cuboctahedron]", "In": "4 In at 3.37 Å, 4 La at 3.44 Å and 4 Pb at 3.44 Å [cuboctahedron]", "Pb": "4 La at 3.37 Å and 8 In at 3.44 Å [cuboctahedron]"}, "lowest_mixture_of_other_formulas": [{"formula": "LaIn3", "space_group": "P6_3/mmc", "share_of_atoms": 0.6, "formation_energy_eV_per_atom": -0.598, "structure_is_by_analogy": true}, {"formula": "La2InPb5", "space_group": "Pbam", "share_of_atoms": 0.4, "formation_energy_eV_per_atom": -0.567, "structure_is_from": "Alexandria"}], "energy_above_that_mixture_meV_per_atom": 4}, "structure": {"cell": {"a": 4.76, "c": 4.966}, "sites": [["La", "1a", 0, 0, 0], ["In", "2e", 0, 0.5, 0.5], ["Pb", "1c", 0.5, 0.5, 0]], "relaxed_in": "r²SCAN", "before_relaxation": {"source": "a calculated one from the Alexandria database", "space_group": "P4/mmm", "cell": {"a": 4.772, "c": 4.976}, "sites": [["La", "1a", 0, 0, 0], ["In", "2e", 0, 0.5, 0.5], ["Pb", "1c", 0.5, 0.5, 0]]}}, "notes_on_the_results": {"notes": ["The relaxed crystal is itself among the listed phases, one from Alexandria.", "No lower state came from starting with parallel or opposed spins."]}, "run_times": {"relaxation_and_ground_state": ["The learned potential PET-MAD, first guess at the structure, which DFT may not use (4 atoms): 12 s on 4 vCPUs (AMD EPYC).", "Our DFT code, r²SCAN single point, 8 runs: from 6 s (4 atoms, 288 k-points, light settings) to 16 s (8 atoms, 144 k-points, spin-polarised, light settings) on 4 vCPUs (Intel Xeon), summing to 88 s.", "Our DFT code, r²SCAN relaxation (4 atoms, 320 k-points, 5 steps): 13 s on 4 vCPUs (Intel Xeon).", "Our DFT code, r²SCAN relaxation (4 atoms, 1,764 k-points, 4 steps): 10 s on 16 vCPUs (Intel Xeon).", "Our DFT code, r²SCAN single point with band energies (4 atoms, 392 k-points, bands at 193 k-points): 13 s on 4 vCPUs (Intel Xeon).", "Our DFT code, r²SCAN single point with density of states (4 atoms, 1,296 k-points): 14 s on 4 vCPUs (Intel Xeon).", "Our DFT code, r²SCAN+SOC single point with density of states (4 atoms, 1,296 k-points): 15 s on 16 vCPUs (Intel Xeon).", "Together these used 16 vCPU-minutes."]}}